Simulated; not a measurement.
{"formula": "Hf2ON2", "space_group": "P1", "property": "refractive index and optical absorption", "method": {"name": "r²SCAN by independent particles, moved to HSE06's gap, without excitons, local fields, phonons or spin–orbit coupling", "program": "dft", "known_error": "In our tests on 54 crystals with direct gaps over 1.2 eV, it missed the refractive index measured below the gap by 3% on average, while Abbe numbers were about a quarter too high, and absorption near the edge was often only half the measured."}, "notes": ["The onsets share the error of HSE06's gap. In our tests on 150 semiconductors to which it gave 1 to 4 eV, HSE06 missed the measured gap by 0.3 eV on average, and was up to about 1 eV too narrow in ionic ones.", "The remaining notes are on the crystal's structure and ground state.", "The gap in r²SCAN is typically 20 to 30% too narrow, by our tests."], "values": {"refractive_index_at_long_wavelengths": 2.48, "electronic_permittivity": 6.15, "refractive_index_at_589_nm": 2.58, "refractive_index_at_589_nm_by_polarisation": {"at 17° from c": 2.57, "at 36° from b": 2.57, "at 52° from a": 2.6}, "birefringence_at_long_wavelengths": 0.029, "birefringence_at_589_nm": 0.033, "abbe_number": 20, "onset_of_direct_absorption_at_1_per_μm_eV": 3.68, "onset_above_band_gap_eV": 0.63, "onset_of_direct_absorption_at_10_per_μm_eV": 4.19, "direct_absorption_at_589_nm_per_μm": 0, "efficiency_of_an_ideal_solar_cell_0.5_μm_thick_by_direct_absorption_percent": 1.3}, "structure": {"cell": {"a": 8.684, "b": 8.697, "c": 8.715, "alpha": 109.47, "beta": 109.41, "gamma": 109.33}, "sites": [["Hf", "1a", 0, 0, 0], ["Hf", "1a", 0, 0.4886, 0.4977], ["Hf", "1a", 0.0416, 0.7482, 0.2729], ["Hf", "1a", 0.2101, 0.4549, 0.2372], ["Hf", "1a", 0.2378, 0.7639, 0.0168], ["Hf", "1a", 0.2464, 0.2767, 0.5192], ["Hf", "1a", 0.2746, 0.0185, 0.7234], ["Hf", "1a", 0.4671, 0.2469, 0.2112], ["Hf", "1a", 0.4857, 0.4872, 0.9688], ["Hf", "1a", 0.4917, 0.9795, 0.4898], ["Hf", "1a", 0.5259, 0.7382, 0.7748], ["Hf", "1a", 0.7128, 0.955, 0.2414], ["Hf", "1a", 0.7489, 0.1961, 0.9528], ["Hf", "1a", 0.7543, 0.7077, 0.4564], ["Hf", "1a", 0.7824, 0.5264, 0.7389], ["Hf", "1a", 0.965, 0.2356, 0.699], ["O", "1a", 0.2325, 0.9787, 0.9442], ["O", "1a", 0.4636, 0.5006, 0.2222], ["O", "1a", 0.5094, 0.0379, 0.2582], ["O", "1a", 0.5483, 0.2687, 0.0082], ["O", "1a", 0.7207, 0.2625, 0.7227], ["O", "1a", 0.7625, 0.765, 0.7149], ["O", "1a", 0.7655, 0.7225, 0.2139], ["O", "1a", 0.9462, 0.4549, 0.2119], ["N", "1a", 0.0031, 0.2292, 0.9536], ["N", "1a", 0.0282, 0.765, 0.5332], ["N", "1a", 0.0411, 0.5217, 0.7608], ["N", "1a", 0.2264, 0.2511, 0.7637], ["N", "1a", 0.2422, 0.2182, 0.2574], ["N", "1a", 0.2584, 0.023, 0.4715], ["N", "1a", 0.2686, 0.5393, 0.5186], ["N", "1a", 0.2712, 0.7156, 0.2478], ["N", "1a", 0.4523, 0.7173, 0.9789], ["N", "1a", 0.4898, 0.952, 0.7183], ["N", "1a", 0.5345, 0.4809, 0.7518], ["N", "1a", 0.719, 0.4439, 0.4538], ["N", "1a", 0.7319, 0.9516, 0.4963], ["N", "1a", 0.7718, 0.001, 0.0339], ["N", "1a", 0.9604, 0.216, 0.4377], ["N", "1a", 0.9822, 0.7543, 0.0218]], "relaxed_in": "r²SCAN", "starting_structure": "a calculated one from the Materials Project"}, "ground_state": {"method": "r²SCAN", "program": "dft", "energy_above_hull_meV_per_atom": 2, "magnetic_order": "none"}, "notes_on_the_results": {"notes": ["Every transition is moved up by 0.73 eV, which makes the least direct gap 3.11 eV, as in HSE06. The band gap in HSE06 is 3.04 eV, and without phonons nothing is absorbed between the two.", "The transition across r²SCAN's least direct gap, at Γ, is weak: its Kane energy 2|p|²/m is 0.09 eV, as a mean over polarisations. The first transition at that point whose mean Kane energy is 1 eV or more lies 1.08 eV higher.", "Direct absorption that is under 1 per μm, but can still matter in a thick piece, begins at the least direct gap of 3.11 eV.", "Some polarisation reaches 1 per μm at 3.45 eV, and at 3.84 eV all of them do, a spread of 0.39 eV. The first polarisation lies at 52° from a and the last at 29° from a, 80° apart.", "Up to 10 eV, the mean ε₂, smoothed by 0.1 eV, has a peak of 7.2 at 5.4 eV.", "Sunlight (AM1.5G) offers 1.6 mA/cm² above the band gap of 3.04 eV, of which a film 500 nm thick on a mirror, with no reflection at its front, absorbs 0.5 by direct transitions. With only the radiative loss of a perfect absorber with that gap, a film's efficiency would be 1.3%."]}, "run_times": {"this_property": ["HSE06 single point with band energies (40 atoms, 3×3×3 k-mesh, bands at 9 k-points): 5.7 min on 32 vCPUs (Intel Xeon).", "r²SCAN single point with independent-particle optics (40 atoms, 48 k-points, 464 bands, k·p interpolation between the k-points): 5.7 min on 16 vCPUs (Intel Xeon).", "r²SCAN single point with independent-particle optics (40 atoms, 48 k-points, 1 k-point for the optics, 135 empty bands): 3.5 min on 16 vCPUs (Intel Xeon).", "Together these used 5.5 vCPU-hours."]}}